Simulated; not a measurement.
{"formula": "Sc4InBiO", "space_group": "Cmcm", "property": "Bader charges", "method": {"name": "r²SCAN, with Bader's analysis of the density", "program": "our DFT code", "known_error": "In our tests on over 100 crystals, our DFT code's and VASP's mean charges of an element differed by 0.01 e in the median, and by about 0.3 e at most, in perchlorates, where our DFT code's match a calculation with all the electrons."}, "notes": ["A Bader charge is not an oxidation state: in a salt it's usually smaller, and in an alloy it also counts how the atoms share the space.", "Our own script averages the atoms' charges, and gives any maximum of the density on a bond between two like atoms of a non-metal or metalloid to those atoms.", "Electrons between the atoms, as in an electride, count as an atom's unless the density has a maximum there.", "The values leave out spin–orbit coupling."], "caution": "The crystal's structure or ground state is in some doubt; see the notes after the results.", "structure": {"cell": {"a": 6.124, "b": 15.417, "c": 6.125}, "sites": [["Sc", "4c", 0, 0.0857, 0.25], ["Sc", "4c", 0, 0.4085, 0.25], ["Sc", "8d", 0.25, 0.25, 0], ["In", "4c", 0, 0.8918, 0.25], ["Bi", "4c", 0, 0.6046, 0.25], ["O", "4c", 0, 0.2511, 0.25]], "relaxed_in": "r²SCAN", "starting_structure": "a calculated one from the Alexandria database"}, "values": {"mean_charges_e": {"Sc": 1.41, "In": -2.17, "Bi": -1.92, "O": -1.55}, "mean_basin_volumes_Å3": {"Sc": 12.8, "In": 39.9, "Bi": 40.8, "O": 12.5}}, "ground_state": {"method": "r²SCAN", "program": "our DFT code", "energy_above_hull_meV_per_atom": 81, "magnetic_order": "ferromagnetic"}, "notes_on_the_results": {"notes": ["The remaining notes are on the crystal's structure and ground state.", "DFT often gives a metal weak moments that the real one lacks, so this one's may not be real."]}, "run_times": {"this_property": ["Our DFT code, r²SCAN single point with Bader charges (14 atoms, 320 k-points, spin-polarised): 62 s on 16 vCPUs (Intel Xeon)."]}}